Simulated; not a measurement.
{"formula": "La2Pd3AuSn2", "space_group": "P3m1", "property": "orbital make-up of the electronic states", "method": {"name": "r²SCAN, with Löwdin's projections of the states", "program": "our DFT code", "known_error": "In our tests on 61 crystals, our DFT code and VASP agreed within 0.05 eV on a centre and 1 point on a share nine times in ten, but another choice of orbitals often changes a share by 10 to 60% of itself, and typically moves a centre by 0.1 eV, or by 0.3 for an early metal's d and 0.7 for a metal's p."}, "notes": ["Our DFT code projects the states on free atoms' orbitals, made orthogonal by Löwdin's method, and our own script averages over energy, so counts and shares are approximate.", "A shell's centre is the mean energy of the middle 80% of its filled states, over all its element's atoms, and its marks are the means around their 10% and 90% points. Its count includes its share of the bonds, so a formally empty shell has one too.", "Energies are from the Fermi level, and states are counted down to −12 eV, or −17 for La 5d, Sn 5s and Sn 5p. A shell may have gaps between its marks, so its centre is a mean and needn't be a level. Weight in a distant band can pull a mark far out, and the centre too.", "Densities of states are of both spins, and are converged to about 5%, except beside narrow peaks and in dips. Those at the Fermi level are averaged over about 0.1 eV, so beside a steep edge they take in its tail.", "The rest of the states lies in shells that aren't named, such as most elements' outer s, or in no orbital, as between the atoms. Most metals' empty p shells aren't projected on, so their neighbours' counts and shares take in part of that weight.", "The d shell of La is wide enough to take in part of the neighbours' states, so its weight in the filled states and at the Fermi level can be too high.", "The f shell of La is empty in the free atom, so its count is mixed in from other states, and its weight in the filled states and at the Fermi level depends much on the projection.", "These states are calculated without spin–orbit coupling, which would split Au 5d and Sn 5p."], "structure": {"cell": {"a": 4.704, "c": 9.442}, "sites": [["La", "1a", 0, 0, 0], ["La", "1b", "1/3", "2/3", 0.4977], ["Pd", "1a", 0, 0, 0.3142], ["Pd", "1a", 0, 0, 0.6719], ["Pd", "1b", "1/3", "2/3", 0.1729], ["Au", "1b", "1/3", "2/3", 0.843], ["Sn", "1c", "2/3", "1/3", 0.255], ["Sn", "1c", "2/3", "1/3", 0.7223]], "relaxed_in": "r²SCAN", "starting_structure": "a calculated one from the Open Quantum Materials Database"}, "values": {"filled_shells": {"La 5d": {"electrons_per_atom": 2.1, "centre_eV": -2.59, "lower_mark_eV": -6.2, "upper_mark_eV": -0.3}, "La 4f": {"electrons_per_atom": 0.2, "centre_eV": -2.24, "lower_mark_eV": -4.8, "upper_mark_eV": -0.2}, "Pd 4d": {"electrons_per_atom": 9.3, "centre_eV": -3.12, "lower_mark_eV": -4.4, "upper_mark_eV": -2.0}, "Au 5d": {"electrons_per_atom": 9.6, "centre_eV": -4.84, "lower_mark_eV": -5.5, "upper_mark_eV": -3.4}, "Sn 5s": {"electrons_per_atom": 1.4, "centre_eV": -7.69, "lower_mark_eV": -8.7, "upper_mark_eV": -2.5}, "Sn 5p": {"electrons_per_atom": 2.8, "centre_eV": -2.66, "lower_mark_eV": -5.3, "upper_mark_eV": -0.3}}, "states_at_the_fermi_level_per_eV_per_atom": 0.56, "mean_states_per_eV_per_atom_in_ranges_from_the_fermi_level": {"−1.5 to 0 eV": 0.53, "−0.3 to 0 eV": 0.59, "0 to 0.3 eV": 0.59, "0 to 1.5 eV": 0.43}, "shares_at_the_fermi_level_percent": {"Sn 5p": 33, "La 5d": 31, "Pd 4d": 16, "La 4f": 3, "Au 5d": 2, "Sn 5s": 1, "the rest": 13}, "states_at_the_fermi_level_per_eV_per_atom_of_its_element": {"La 5d": 0.69, "La 4f": 0.073, "Pd 4d": 0.24, "Au 5d": 0.089, "Sn 5s": 0.029, "Sn 5p": 0.74}}, "ground_state": {"method": "r²SCAN", "program": "our DFT code", "energy_above_hull_meV_per_atom": 44, "magnetic_order": "none"}, "notes_on_the_results": {"notes": ["Within 1.5 eV of the Fermi level the density of states, per eV and atom and averaged over about 0.1 eV, is highest (0.72) at +0.30 eV. Within 1.5 eV of the Fermi level it is lowest (0.16) at +1.30 eV."]}, "run_times": {"this_property": ["Our DFT code, r²SCAN single point with density of states (8 atoms, 324 k-points, 1,792-point k-mesh for the density of states): 35 s on 16 vCPUs (AMD EPYC)."]}}